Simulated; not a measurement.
{"formula": "Cu2InF8", "space_group": "C2/m", "property": "altermagnetism and spin splitting", "method": {"name": "r²SCAN", "program": "dft", "known_error": "Its classing of a given order agreed with a second analysis for all 137 antiferromagnets in our tests, so it is as sure as the calculated order and structure."}, "notes": ["These values belong to the calculated collinear order, which may well not be the real one, and another order would have others.", "The remaining notes are on the crystal's structure and ground state.", "Without a U, r²SCAN can turn an insulating oxide or halide with moments into a metal.", "r²SCAN can give a metal moments that are too large, or that the real one lacks, and can choose the wrong order."], "structure": {"cell": {"a": 9.262, "b": 6.766, "c": 4.258, "beta": 90.99}, "sites": [["Cu", "4i", 0.3833, 0, 0.7499], ["In", "2a", 0, 0, 0], ["F", "4i", 0.1825, 0, 0.7293], ["F", "4i", 0.4093, 0, 0.2489], ["F", "8j", 0.1092, 0.2234, 0.2459]], "relaxed_in": "r²SCAN", "starting_structure": "a calculated one from the Alexandria database"}, "values": {"is_altermagnet": false, "largest_spin_moment_within_a_sphere_μB": 1.02}, "ground_state": {"method": "r²SCAN", "program": "dft", "energy_above_hull_meV_per_atom": 41, "magnetic_order": "antiferromagnetic"}, "notes_on_the_results": {"notes": ["In the calculated order, spins are parallel out to 4.26 Å, and opposed in half of the Cu–Cu pairs at 4.68 Å and in half at 4.72 Å. The real crystal's pattern can be another.", "It isn't an altermagnet, since a translation takes one spin's atoms to the other's, which makes the two spins' bands the same at every k-point. None of the orders that were searched is one.", "The remaining notes are on the crystal's structure and ground state.", "The ground state's Fermi level lies about 0.6 eV below a gap of about 0.6 eV, with 2 holes between them for every 22 atoms."]}}